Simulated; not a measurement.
{"formula": "Sr2Fe4CP3", "space_group": "Amm2", "property": "altermagnetism and spin splitting", "method": {"name": "r²SCAN", "program": "dft", "known_error": "Its classing of a given order agreed with a second analysis for all 137 antiferromagnets in our tests, so it is as sure as the calculated order and structure."}, "notes": ["The remaining notes are on the crystal's structure and ground state.", "r²SCAN puts the magnetic metals Cr, Fe and Co too low in energy beside many of their compounds, so one that has been made can seem unstable, most of all where that element is among its competing phases.", "r²SCAN can give a metal moments that are too large, or that the real one lacks, and can choose the wrong order."], "values": {"is_altermagnet": false, "largest_spin_moment_within_a_sphere_μB": 2.04, "best_other_order_less_best_altermagnet_meV_per_magnetic_atom": -33}, "structure": {"cell": {"a": 5.247, "b": 5.339, "c": 11.777}, "sites": [["Sr", "2a", 0, 0, 0], ["Sr", "2b", 0.5, 0, 0.5022], ["Fe", "8f", 0.2399, 0.2419, 0.7413], ["C", "2a", 0, 0, 0.6788], ["P", "2a", 0, 0, 0.355], ["P", "2b", 0.5, 0, 0.1411], ["P", "2b", 0.5, 0, 0.8457]], "relaxed_in": "r²SCAN", "starting_structure": "a calculated one, made by putting other elements into a structure from the Materials Project or the Crystallography Open Database and relaxing it with the learned potential PET-OMat"}, "ground_state": {"method": "r²SCAN", "program": "dft", "energy_above_hull_meV_per_atom": 110, "magnetic_order": "antiferromagnetic"}, "notes_on_the_results": {"notes": ["In the calculated order, spins are opposed in all of the Fe–Fe pairs at 2.52 Å and in all at 2.58 Å. The real crystal's pattern can be another.", "It isn't an altermagnet, since a translation takes one spin's atoms to the other's, which makes the two spins' bands the same at every k-point. Of the orders that were searched, the best altermagnet lies 33 meV per Fe higher."]}}